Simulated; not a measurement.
{"formula": "SrMgBiF", "space_group": "P4/nmm", "property": "Seebeck coefficient against doping and temperature", "of": {"carriers": "electrons"}, "method": {"name": "Boltzmann equation at a constant relaxation time, on r²SCAN's bands with spin–orbit coupling and without rVV10", "program": "The DFT code and BoltzTraP2 26.3.1", "known_error": "In our tests on 18 doped crystals with gaps under 1 eV in r²SCAN, it missed 76 measured coefficients by 24 μV/K in the median, and nine in ten by under 100. Our checks add no k-points between the lines that a note describes, so a value can occasionally be off by several times what they show, above all where many bands cross near an edge, as in a supercell."}, "notes": ["Each mass is that of one parabolic band with as many electrons and the same conductivity or Seebeck coefficient. Those are of the electrons alone, and count the undoped crystal's own among them.", "The values without an axis are for grains of all orientations side by side.", "While one sign of carrier conducts, the coefficient depends on how the relaxation time changes with energy, and not on its length. The second set of values has scattering in proportion to the density of states, which in doped crystals missed measurements by more, nearly always falling short, and sometimes had the wrong sign.", "Doping only moves the Fermi level in the static crystal's bands, which is crude at 10²¹ per cm³. Phonon drag and polarons are left out, and whether the crystal can be so doped or so heated isn't calculated.", "The remaining notes are on the crystal's structure and ground state.", "Without spin–orbit coupling, the gap in r²SCAN+rVV10 of a compound of Pb, Bi or Po can be far wider than the real one, as it is in PbTe and Bi₂Te₃.", "With spin–orbit coupling a gap in r²SCAN+rVV10 is usually too narrow, so it needn't be nearer the real one than the gap without."], "caution": "Some of these results are doubtful; see the notes after them.", "structure": {"origin_choice": 2, "cell": {"a": 4.508, "c": 9.441}, "sites": [["Sr", "2c", 0.25, 0.25, 0.3763], ["Mg", "2a", 0.75, 0.25, 0], ["Bi", "2c", 0.25, 0.25, 0.8041], ["F", "2b", 0.75, 0.25, 0.5]], "relaxed_in": "r²SCAN+rVV10", "starting_structure": "a calculated one from the Alexandria database"}, "values": {"net_doping_per_cm3": [1e+18, 1e+19, 1e+20, 1e+21], "seebeck_coefficient_microvolt_per_K": {"300 K": [-359, -175, -82, -33], "600 K": [-486, -296, -158, -65], "900 K": [-387, -384, -219, -94]}, "seebeck_coefficient_with_scattering_by_density_of_states_microvolt_per_K": {"300 K": [-311, -128, 18, -16], "600 K": [-395, -202, -38, -29], "900 K": [-363, -264, -92, -41]}, "seebeck_coefficient_by_axis_microvolt_per_K": {"a": {"300 K": [-358, -173, -76, -34], "600 K": [-479, -290, -150, -68], "900 K": [-356, -377, -213, -98]}, "c": {"300 K": [-372, -189, -122, -31], "600 K": [-533, -344, -197, -57], "900 K": [-594, -426, -246, -79]}}, "conductivity_over_relaxation_time_1e18_per_ohm_m_s": {"300 K": [0.097, 0.95, 7.4, 47], "600 K": [0.082, 0.8, 6.7, 46], "900 K": [0.099, 0.67, 6.0, 45]}, "conductivity_over_relaxation_time_by_axis_1e18_per_ohm_m_s": {"a": {"300 K": [0.13, 1.3, 9.5, 56], "600 K": [0.11, 1.1, 8.4, 55], "900 K": [0.13, 0.85, 7.5, 54]}, "c": {"300 K": [0.028, 0.28, 3.1, 30], "600 K": [0.029, 0.3, 3.1, 28], "900 K": [0.038, 0.3, 3.0, 26]}}, "undoped_seebeck_coefficient_microvolt_per_K": {"600 K": -108, "900 K": -78}, "undoped_seebeck_coefficient_with_scattering_by_density_of_states_microvolt_per_K": {"600 K": -383, "900 K": -215}, "undoped_seebeck_coefficient_by_axis_microvolt_per_K": {"a": {"600 K": -55, "900 K": -25}, "c": {"600 K": -798, "900 K": -633}}, "undoped_conductivity_over_relaxation_time_1e18_per_ohm_m_s": {"600 K": 0.0033, "900 K": 0.068}, "undoped_conductivity_over_relaxation_time_by_axis_1e18_per_ohm_m_s": {"a": {"600 K": 0.0047, "900 K": 0.094}, "c": {"600 K": 0.00071, "900 K": 0.018}}, "undoped_carriers_of_each_sign_per_cm3": {"600 K": 2.3e+16, "900 K": 5.8e+17}, "fermi_level_above_the_conduction_band_bottom_eV": {"300 K": [-0.04, 0.03, 0.17, 0.41], "600 K": [-0.15, -0.02, 0.14, 0.41], "900 K": [-0.28, -0.12, 0.09, 0.39]}, "conductivity_mass_in_electron_masses": {"300 K": [0.29, 0.3, 0.38, 0.6], "600 K": [0.34, 0.35, 0.42, 0.61], "900 K": [0.42, 0.42, 0.47, 0.63]}, "seebeck_mass_in_electron_masses": {"300 K": [0.35, 0.36, 0.62, 1.1], "600 K": [0.47, 0.49, 0.71, 1.1], "900 K": [0.66, 0.68, 0.81, 1.1]}, "highest_power_factor_over_relaxation_time_1e10_W_per_m_K2_s": {"300 K": 7.0, "600 K": 22, "900 K": 42}, "doping_at_that_power_factor_per_cm3": {"300 K": 3e+20, "600 K": 4e+20, "900 K": 6e+20}, "seebeck_coefficient_at_that_power_factor_microvolt_per_K": {"300 K": -63, "600 K": -99, "900 K": -121}, "with_a_coefficient_of_at_least_100_microvolt_per_K": {"highest_power_factor_over_relaxation_time_1e10_W_per_m_K2_s": {"300 K": 3.3, "600 K": 22}, "doping_at_that_power_factor_per_cm3": {"300 K": 4e+19, "600 K": 4e+20}, "seebeck_coefficient_at_that_power_factor_microvolt_per_K": {"300 K": -100, "600 K": -101}}, "gap_of_these_bands_eV": 0.75}, "ground_state": {"method": "r²SCAN+rVV10", "program": "dft", "energy_above_hull_meV_per_atom": 14, "magnetic_order": "none"}, "notes_on_the_results": {"notes": ["The undoped crystal's own electrons and holes change the coefficient by 10 μV/K or more up to 10¹⁸ per cm³ at 900 K, and the second set's often at heavier doping and lower temperature too. Those values hang on the gap, and on giving electrons and holes the same relaxation time. r²SCAN usually makes a gap too narrow. HSE06 gives these bands a gap of 0.78 eV.", "The bands have a gap of 0.75 eV, against a gap of 1.27 eV without spin–orbit coupling.", "Within 0.3 eV of their bottom, the conduction bands have minima at Γ (one valley) and at M (one valley, shared by 2 bands, 0.18 eV higher). Valleys with a barrier of under 15 meV between them count as one. Where two bands cross, the interpolation can make the crossing look like a valley.", "The sums count the calculated bands' states within 1.2 eV of the band edges, with BoltzTraP2's limit on the Fermi function's argument (fd._FD_XMAX) set to 60. For the second set, our script finds the mean squared velocity at each energy in bins of 0.005 meV, on up to eight randomly shifted k-meshes.", "BoltzTraP2 interpolated the bands from 313 k-points that symmetry leaves distinct, and misses further points near the edges by about 1 meV. The crystal's lattice planes lie up to 9.4 Å apart, so each k-point near a band edge was put on a line of 12 across the zone, at right angles to those planes. As a check, the sums were repeated with lines of half as many, and with a Fourier series that is smoother from one line to the next, each time with other random shifts. That changes the given tables of Seebeck coefficients and conductivities by 1% or less, with a coefficient's size taken as at least 86 μV/K and at most 500.", "The undoped values hang on the gap, and the coefficient above all on the assumption that electrons and holes have the same relaxation time. At 600 K they hold only for a perfect crystal, since a real one's defects can outnumber so few carriers. At 300 K so few carriers cross the gap that they aren't given.", "The highest power factor is sought among the dopings of 10¹⁷ to 10²¹ per cm³ that give the coefficient the carriers' own sign, and leave the Fermi level within 0.5 eV of the gap. At 300 and 600 K its coefficient is under 100 μV/K in size, so the carriers' own conduction of heat would leave a poor thermoelectric."]}, "run_times": {"this_property": ["r²SCAN single point, 2 runs (8 atoms): 7 s (75 k-points) and 8 s (192 k-points) on 4 vCPUs (AMD EPYC).", "r²SCAN single point with band energies, 3 runs (8 atoms, 75 k-points): from 7 s (bands at 13 k-points) to 13 s (bands at 59 k-points) on 4 vCPUs (AMD EPYC), summing to 30 s.", "r²SCAN+SOC single point with band energies, 3 runs (8 atoms, 75 k-points): from 15 s (bands at 30 k-points) to 23 s (bands at 97 k-points) on 16 vCPUs (Intel Xeon), summing to 55 s.", "r²SCAN+SOC single point with band energies (8 atoms, 75 k-points, bands at 7 k-points): 20 s on 4 vCPUs (Intel Xeon).", "r²SCAN+SOC single point with band energies (8 atoms, 75 k-points, bands at 133 k-points): 3.8 min on 4 vCPUs (Intel Xeon).", "BoltzTraP2, band interpolation and Boltzmann transport, 3 runs (8 atoms, 5 bands): from 9 s to 17 s (both of those: 313 irreducible k-points) on 4 vCPUs (AMD EPYC), summing to 38 s.", "BoltzTraP2, band interpolation and search for valleys (8 atoms, 5 bands, 186 irreducible k-points): 5 s on 4 vCPUs (AMD EPYC).", "Together these used 37 vCPU-minutes."]}}